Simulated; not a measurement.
{"material": "amorphous SiO₂/largely crystalline HfO₂ with an oxide layer of 75% Ge and 25% Ta", "family": "dipole layers between amorphous silica and largely crystalline hafnia", "design": {"dopant": "Ta", "codopant": "Ge", "share": 75}, "added_cations_1e14_per_cm2": {"Ge": 5.44, "Ta": 1.81}, "method": "Learned potentials made this structure. NEP89 quenched the two films, and PET-MAD relaxed them, and then, with every mass set to 25 u, melted the middle of the stack at 5000 K, held it at 3200 K for 4.5 ps, cooled it to 1400 K in 9 ps and then to 100 K, and relaxed it. r²SCAN at 500 eV (PAW, Γ point, dipole correction) then relaxed it for up to 12 steps, towards 0.12 eV/Å. Atoms tagged 0 stayed where the potentials put them, and those tagged 2 moved as one body. The undoped stacks' and crystalline oxides' values were calculated beforehand in the DFT code, with the same PAW files. A threshold shift is the vacuum step of a blank, which is the same stack with a layer of HfO₂, less this stack's.", "check_against_measurements": "This method missed its check: for six elements, differences between mean shifts were 0.32 V off, where 0.25 was allowed and predicting no change gives 0.44. That supports a large change's direction, and not its size. The other quantities are unchecked. No measured shift was compared for Ge.", "limits": "There is no silicon channel, gate metal or fixed charge, and the layer was put at the interface by hand. The potentials have no explicit long-range electrostatics. PET-MAD's energies favour large dipoles more than r²SCAN's do, so it probably exaggerates differences between layers. The slab's free faces can set its gap. The melt's height is fixed by an assumed volume for each oxide, which the added thickness mostly repeats.", "note": "This is one small glass. Its step scatters from glass to glass by 0.6 to 1.2 V, depending on the layer, so only the mean of many is a prediction. A state's shares are as the DFT code divides it among the atoms, and another division would give other shares.", "zero_of_the_shifts": "The blank only adds HfO₂ to HfO₂, which should shift nothing, yet its vacuum step lies 0.26 ± 0.05 V from that of the stack with no layer, for an unknown cause. So the zero of these shifts is unsure by about that much, and those from the blank were mostly more negative than the measured ones. This layer's mean shift is negative from the blank and positive from the stack with no layer, so the calculation doesn't show which way it moves a threshold.", "threshold_shift_of_all_cells_V": {"mean": -0.209, "standard_error": 0.072, "cells": 126, "mean_from_the_stack_with_no_layer": 0.06}, "r2SCAN": {"vacuum_step_hafnia_less_silica_eV": -1.122, "slab_gap_eV": 3.77, "highest_filled_state_shares": {"O": 0.94, "Si": 0.0, "Hf": 0.04, "Ge": 0.01, "Ta": 0.0}, "lowest_empty_state_shares": {"O": 0.55, "Si": 0.04, "Hf": 0.05, "Ge": 0.27, "Ta": 0.1}, "threshold_shift_V": -0.371, "largest_force_left_eV_per_angstrom": 0.868, "dopants": {"Ge": {"effective_coordination_number": 4.2, "oxygen_bond_angstrom": 1.776, "share_of_its_oxygens_on_Si": 0.25, "share_of_its_oxygens_on_Hf": 0.58}, "Ta": {"effective_coordination_number": 4.05, "oxygen_bond_angstrom": 1.864, "share_of_its_oxygens_on_Si": 0.0, "share_of_its_oxygens_on_Hf": 0.56}}, "Si_O_Si_bridges": 45, "oxygens_on_one_Si": 6, "O_O_bonds": 0}, "HSE06_on_that_structure": {"vacuum_step_hafnia_less_silica_eV": -1.196, "slab_gap_eV": 4.914}, "structure_from_the_learned_potentials": {"cell_angstrom": [10.5, 10.5, 29.0], "elements": "O Si Si O O Si Si O O Si O O Si O O O O O Si O O O O O O O O O Si O O Si O O O Si Si O O O Si O O O Si O O Si O O Si Si Si O Si O O O O Si O O Si Si Si O Si Si O O O O Hf Hf O Hf Hf O O O Hf Hf O O O O O O O O O O Hf O O O Hf Hf Hf O O O O O O Hf O Hf O O O O O O O O O Hf Hf Hf O O O Hf O O O Hf O O Hf Hf Hf O O Hf O O Hf O O Hf O Hf O O Ge O O Ta O O O O Ge O Ge Ge O O O Ge O Ge O O Ta O O", "tags": "1000101111101001001100001010101011101111000010000101110001101010001001101211121122121222121222211212211122211212112222212111111212112122221111221111111111111111111111111", "positions_angstrom": [[10.218, 0.117, 9.731], [2.773, 7.508, 5.939], [5.548, 6.995, 6.743], [3.584, 1.217, 7.684], [2.334, 1.983, 9.977], [3.217, 6.475, 8.449], [10.234, 5.055, 10.474], [2.392, 2.85, 12.575], [3.863, 10.368, 10.133], [4.429, 10.144, 11.659], [8.299, 2.509, 9.076], [2.497, 7.604, 7.538], [3.664, 2.192, 13.294], [8.548, 8.969, 5.781], [0.393, 4.509, 6.517], [0.249, 9.286, 11.965], [6.854, 7.806, 7.255], [10.115, 5.268, 8.88], [3.647, 1.282, 9.314], [4.22, 8.653, 12.278], [9.142, 8.653, 8.351], [6.147, 5.694, 5.981], [2.276, 0.732, 5.551], [8.913, 0.657, 7.318], [1.011, 4.105, 10.813], [10.33, 0.14, 5.173], [0.35, 1.57, 11.714], [8.212, 4.478, 7.224], [10.154, 0.151, 11.356], [4.796, 1.503, 5.401], [9.006, 4.201, 11.073], [2.027, 4.667, 6.471], [3.044, 6.736, 10.042], [8.641, 0.058, 11.919], [4.974, 2.161, 9.665], [0.05, 9.358, 8.771], [5.321, 3.719, 9.397], [3.773, 0.721, 12.657], [6.007, 10.4, 11.743], [1.655, 7.382, 12.456], [6.69, 4.342, 6.682], [7.545, 0.778, 5.057], [4.416, 7.71, 5.786], [2.776, 3.269, 6.061], [7.318, 0.571, 11.171], [5.593, 3.934, 7.824], [2.401, 5.958, 5.503], [9.656, 5.201, 7.333], [9.346, 6.672, 6.722], [7.33, 2.158, 11.462], [8.824, 0.057, 5.786], [1.512, 2.619, 11.239], [0.649, 7.85, 11.295], [0.879, 8.308, 9.728], [1.202, 10.078, 5.879], [2.55, 5.073, 7.959], [4.798, 6.534, 8.103], [10.2, 6.519, 11.163], [4.118, 4.499, 10.11], [6.364, 1.635, 5.814], [6.639, 4.253, 10.135], [6.475, 1.238, 7.397], [7.87, 3.281, 10.452], [3.366, 1.736, 6.168], [7.773, 1.135, 8.38], [0.888, 9.844, 7.469], [3.978, 5.82, 11.017], [8.456, 7.984, 7.047], [6.737, 3.186, 5.569], [3.382, 5.442, 12.467], [7.37, 0.168, 9.597], [1.851, 8.677, 5.285], [4.52, 3.265, 19.837], [4.542, 2.22, 23.517], [2.826, 2.134, 20.075], [8.13, 3.377, 19.801], [1.116, 8.583, 19.74], [2.791, 1.072, 23.941], [10.482, 6.804, 16.408], [7.971, 4.709, 18.302], [2.789, 10.138, 22.414], [6.294, 10.136, 22.412], [9.615, 4.184, 15.951], [4.541, 3.473, 21.935], [8.276, 2.182, 17.679], [6.294, 8.763, 23.882], [9.792, 8.762, 23.893], [8.052, 8.725, 21.93], [6.864, 8.465, 13.261], [2.789, 6.324, 23.942], [6.256, 7.443, 20.139], [4.542, 0.749, 22.126], [9.789, 4.882, 22.418], [8.041, 6.001, 22.122], [6.292, 1.071, 23.94], [2.825, 7.335, 19.82], [7.846, 8.805, 19.87], [4.541, 7.471, 23.514], [4.494, 6.566, 16.156], [1.033, 8.725, 21.93], [8.044, 3.475, 21.933], [6.165, 2.212, 19.384], [6.366, 4.625, 20.323], [6.005, 2.596, 16.454], [1.04, 0.752, 22.125], [2.788, 4.884, 22.42], [4.54, 5.998, 22.127], [0.898, 3.222, 19.753], [0.98, 1.61, 18.297], [6.293, 3.513, 23.888], [1.768, 9.529, 18.173], [8.043, 0.752, 22.122], [4.322, 4.48, 15.363], [10.323, 7.449, 18.877], [1.04, 3.474, 21.938], [2.787, 8.764, 23.882], [6.291, 6.323, 23.941], [8.043, 2.219, 23.515], [6.291, 4.885, 22.417], [6.432, 6.024, 18.686], [4.542, 8.723, 21.93], [4.685, 10.301, 18.255], [4.585, 4.873, 18.591], [6.362, 0.934, 17.746], [9.82, 9.812, 20.134], [9.648, 2.031, 19.977], [9.798, 4.508, 20.33], [8.043, 7.471, 23.513], [0.932, 4.282, 18.036], [9.787, 3.511, 23.892], [9.652, 0.703, 18.353], [2.776, 0.662, 18.624], [1.038, 7.472, 23.514], [2.639, 4.68, 20.154], [9.788, 6.319, 23.942], [9.792, 10.133, 22.415], [9.791, 1.068, 23.943], [1.039, 5.999, 22.126], [4.616, 8.703, 19.725], [7.9, 7.548, 18.253], [8.367, 7.985, 15.77], [7.684, 3.933, 16.421], [2.791, 3.514, 23.893], [1.04, 2.218, 23.52], [6.334, 5.6, 16.628], [6.92, 0.158, 15.868], [5.6, 4.463, 13.997], [5.452, 6.503, 11.273], [3.725, 2.395, 17.717], [6.988, 8.965, 15.127], [4.728, 7.309, 18.105], [6.203, 9.899, 20.372], [4.964, 3.156, 13.018], [5.515, 6.245, 13.964], [4.296, 2.883, 16.165], [3.498, 1.96, 14.912], [9.441, 7.926, 17.309], [2.315, 6.285, 13.613], [2.935, 9.927, 20.321], [3.19, 7.197, 14.77], [7.76, 10.304, 18.531], [5.52, 7.523, 12.692], [1.438, 5.099, 14.576], [3.087, 5.876, 18.849], [2.635, 5.957, 17.14], [5.435, 8.309, 15.763], [0.666, 5.126, 16.359], [9.851, 9.622, 17.175], [7.192, 4.078, 14.445]]}, "structure_after_r2SCAN": {"cell_angstrom": [10.5, 10.5, 29.0], "elements": "O Si Si O O Si Si O O Si O O Si O O O O O Si O O O O O O O O O Si O O Si O O O Si Si O O O Si O O O Si O O Si O O Si Si Si O Si O O O O Si O O Si Si Si O Si Si O O O O Hf Hf O Hf Hf O O O Hf Hf O O O O O O O O O O Hf O O O Hf Hf Hf O O O O O O Hf O Hf O O O O O O O O O Hf Hf Hf O O O Hf O O O Hf O O Hf Hf Hf O O Hf O O Hf O O Hf O Hf O O Ge O O Ta O O O O Ge O Ge Ge O O O Ge O Ge O O Ta O O", "tags": "1000101111101001001100001010101011101111000010000101110001101010001001101211121122121222121222211212211122211212112222212111111212112122221111221111111111111111111111111", "positions_angstrom": [[10.219, 0.122, 9.724], [2.773, 7.508, 5.939], [5.548, 6.995, 6.743], [3.584, 1.217, 7.684], [2.394, 2.011, 9.977], [3.217, 6.475, 8.449], [10.285, 5.069, 10.468], [2.444, 2.897, 12.57], [3.933, 10.399, 10.145], [4.478, 10.193, 11.682], [8.321, 2.514, 9.057], [2.497, 7.604, 7.538], [3.712, 2.228, 13.293], [8.548, 8.969, 5.781], [0.393, 4.509, 6.517], [0.242, 9.295, 11.948], [6.854, 7.806, 7.255], [10.115, 5.268, 8.88], [3.696, 1.299, 9.315], [4.351, 8.681, 12.248], [9.142, 8.653, 8.351], [6.147, 5.694, 5.981], [2.276, 0.732, 5.551], [8.913, 0.657, 7.318], [1.058, 4.118, 10.788], [10.33, 0.14, 5.173], [0.418, 1.582, 11.691], [8.212, 4.478, 7.224], [10.184, 0.182, 11.349], [4.796, 1.503, 5.401], [9.05, 4.226, 11.06], [2.027, 4.667, 6.471], [3.057, 6.752, 10.032], [8.682, 0.138, 11.938], [5.023, 2.18, 9.665], [0.05, 9.358, 8.771], [5.357, 3.737, 9.397], [3.758, 0.741, 12.668], [6.035, 10.545, 11.827], [1.769, 7.472, 12.379], [6.69, 4.342, 6.682], [7.545, 0.778, 5.057], [4.416, 7.71, 5.786], [2.776, 3.269, 6.061], [7.35, 0.64, 11.199], [5.593, 3.934, 7.824], [2.401, 5.958, 5.503], [9.656, 5.201, 7.333], [9.346, 6.672, 6.722], [7.378, 2.228, 11.456], [8.824, 0.057, 5.786], [1.574, 2.646, 11.234], [0.692, 7.878, 11.274], [0.9, 8.322, 9.706], [1.202, 10.078, 5.879], [2.55, 5.073, 7.959], [4.798, 6.534, 8.103], [10.273, 6.526, 11.166], [4.158, 4.526, 10.092], [6.364, 1.635, 5.814], [6.689, 4.289, 10.095], [6.475, 1.238, 7.397], [7.917, 3.319, 10.422], [3.366, 1.736, 6.168], [7.773, 1.135, 8.38], [0.888, 9.844, 7.469], [4.049, 5.867, 10.976], [8.456, 7.984, 7.047], [6.737, 3.186, 5.569], [3.469, 5.479, 12.421], [7.373, 0.202, 9.627], [1.851, 8.677, 5.285], [4.584, 3.434, 19.741], [4.555, 2.286, 23.432], [2.882, 2.219, 20.048], [8.143, 3.394, 19.711], [1.141, 8.705, 19.698], [2.804, 1.138, 23.856], [10.63, 7.055, 16.174], [7.99, 4.771, 18.266], [2.802, 10.204, 22.328], [6.308, 10.202, 22.327], [9.788, 4.392, 16.053], [4.555, 3.539, 21.85], [8.361, 2.272, 17.55], [6.307, 8.83, 23.797], [9.805, 8.828, 23.808], [8.066, 8.791, 21.845], [7.063, 8.465, 13.086], [2.803, 6.39, 23.857], [6.281, 7.538, 20.07], [4.555, 0.815, 22.041], [9.802, 4.949, 22.333], [8.055, 6.067, 22.037], [6.306, 1.137, 23.855], [2.831, 7.431, 19.529], [7.874, 8.922, 19.792], [4.554, 7.537, 23.429], [4.662, 6.704, 16.056], [1.047, 8.791, 21.845], [8.057, 3.541, 21.848], [6.216, 2.331, 19.282], [6.358, 4.709, 20.235], [6.068, 2.69, 16.425], [1.054, 0.818, 22.04], [2.802, 4.95, 22.335], [4.554, 6.064, 22.042], [0.915, 3.389, 19.705], [1.035, 1.998, 18.156], [6.306, 3.579, 23.803], [1.399, 10.012, 18.263], [8.057, 0.818, 22.037], [4.426, 4.569, 15.281], [10.488, 7.613, 18.632], [1.054, 3.54, 21.853], [2.801, 8.83, 23.797], [6.305, 6.389, 23.856], [8.057, 2.285, 23.43], [6.305, 4.951, 22.332], [6.475, 6.148, 18.603], [4.556, 8.789, 21.845], [4.663, 10.49, 18.142], [4.555, 5.105, 18.534], [6.46, 0.999, 17.662], [9.837, 9.833, 20.098], [9.703, 2.094, 19.882], [9.815, 4.591, 20.225], [8.056, 7.537, 23.428], [1.19, 4.758, 18.102], [9.8, 3.577, 23.806], [9.846, 0.761, 18.251], [2.798, 0.896, 18.577], [1.051, 7.538, 23.429], [2.687, 4.749, 20.152], [9.802, 6.385, 23.857], [9.805, 10.199, 22.33], [9.805, 1.134, 23.858], [1.052, 6.066, 22.041], [4.658, 8.782, 19.581], [8.014, 7.633, 18.22], [8.352, 7.934, 15.689], [7.822, 3.993, 16.389], [2.805, 3.58, 23.808], [1.054, 2.284, 23.435], [6.422, 5.661, 16.558], [6.993, 0.207, 15.81], [5.722, 4.476, 13.948], [5.519, 6.562, 11.164], [3.739, 2.652, 17.694], [7.154, 9.064, 14.955], [4.963, 7.573, 17.905], [6.205, 9.998, 20.254], [5.034, 3.159, 13.003], [5.684, 6.246, 13.837], [4.372, 3.006, 16.129], [3.557, 2.043, 14.916], [9.483, 8.053, 17.158], [2.461, 6.401, 13.536], [2.948, 9.962, 20.18], [3.375, 7.32, 14.629], [7.888, 10.48, 18.526], [5.672, 7.55, 12.601], [1.533, 5.244, 14.479], [2.887, 5.85, 18.689], [2.775, 6.161, 16.924], [5.574, 8.41, 15.47], [0.829, 5.4, 16.258], [9.753, 9.756, 16.93], [7.311, 4.07, 14.407]]}, "run_times": ["melt and quench of 2 cells with the learned potential PET-MAD, 64 runs (169 atoms): 2,138 to 6,758 s each on 4 vCPUs (AMD EPYC, Intel Xeon).", "r²SCAN relaxation, 127 runs (169 atoms): 109 to 902 s each on 16 vCPUs (AMD EPYC, Intel Xeon).", "HSE06 single point, 4 runs (169 atoms): 449 to 876 s each on 16 vCPUs (AMD EPYC, Intel Xeon)."]}